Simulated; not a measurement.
{"formula": "Zn2P2S6", "space_group": "C2/m", "property": "relaxed structure and ground state", "method": {"name": "r²SCAN+D4", "program": "dft", "in_general": "The crystal is relaxed with density functional theory in a plane-wave PAW code, using r²SCAN+D4, with spin. That is r²SCAN, a meta-GGA functional, with the D4 correction for dispersion forces. DFT starts from a learned potential's guess (PET-MAD or PET-OMat) where that lies near the starting structure, and from the starting structure too where the guess goes far. A few collinear magnetic orders are tried wherever a moment survives, and the relaxation keeps the starting symmetry unless such an order lowers it. All this is at 0 K, for perfectly ordered crystals, without zero-point energy, spin–orbit coupling or a Hubbard U. D4 adds an attraction between pairs of atoms, whose strength goes by their elements, their numbers of neighbours and their estimated charges, and a term for triples. For many elements the pairs' strength can change abruptly with the number of neighbours, which put steps of up to 40 meV per atom in the energies of their measured crystals as we scaled the cells. Such steps turned up with Be, Na, Mg, K, Ca, Cr, Mn, Fe, Co, Ni, Rb, Sr, Tc, Ru, Pd, In, Sn, Cs, Ba, Eu, Re, Os, Tl and Pb, though seldom with some of them. Smaller ones, of up to about 7 meV per atom, also turned up with some of the other elements, most often Mo and W."}, "notes": ["Its formula, as written here, counts as 2 formula units."], "structure": {"cell": {"a": 5.945, "b": 10.297, "c": 6.783, "beta": 106.88}, "sites": [["Zn", "4g", 0, 0.1674, 0], ["P", "4i", 0.4436, 0, 0.8311], ["S", "4i", 0.2505, 0, 0.2451], ["S", "8j", 0.247, 0.3346, 0.2461]], "relaxed_in": "r²SCAN+D4", "starting_structure": "a calculated one from the Materials Project", "before_relaxation": {"space_group": "C2/m", "cell": {"a": 6.011, "b": 10.41, "c": 7.493, "beta": 105.37}, "sites": [["Zn", "4g", 0, 0.167, 0], ["P", "4i", 0.4493, 0, 0.847], ["S", "4i", 0.245, 0, 0.2236], ["S", "8j", 0.2384, 0.3355, 0.2238]]}}, "values": {"volume_Å3_per_atom": 19.87, "density_g_per_cm3": 3.22, "formation_energy_eV_per_atom": -0.534, "band_gap_eV": 2.53, "least_direct_gap_eV": 2.86, "magnetic_order": "none"}, "notes_on_the_results": {"notes": ["Relaxed Zn₂P₂S₆ (its formula unit is taken as ZnPS₃): space group C2/m, 10 atoms in the primitive cell, 19.87 Å³ per atom, 3.22 g/cm³", "Neighbours: Zn has 6 S at 2.55 Å [ZnS₆ octahedron, angles 85 to 96°]. P has 3 S at 2.03 Å and 1 P at 2.19 Å. S1 has 1 P at 2.03 Å and 2 Zn at 2.55 Å. S2 has 1 P at 2.03 Å and 2 Zn at 2.55 Å. The shortest Zn–Zn distance is 3.43 Å.", "The strongest bonds, judged by their lengths, form layers, and the shortest contact between those is P–S at 3.80 Å.", "Formation energy: −0.534 eV per atom, from hcp Zn (space group P6_3/mmc), black P (space group Cmce; measured enthalpies usually start from red P or else from white P, which lies higher) and orthorhombic S₈ (space group Fddd).", "Magnetism: no moments survive from a start with parallel spins.", "Band gap (r²SCAN+D4): 2.53 eV, indirect, from a point near k = (0.34, 1, −0.4) to Γ. The least direct gap is 2.86 eV, at a point near k = (0.27, 1, −0.32). Here k is in the reciprocal axes of the conventional cell."]}, "run_times": {"this_calculation": ["r²SCAN+D4 single point (10 atoms, 48 k-points, spin-polarised): 15 s on 4 vCPUs (Intel Xeon Platinum 8488C).", "r²SCAN+D4 relaxation, 2 runs (10 atoms): 6 s (192 k-points, 2 steps) and 10 s (48 k-points, 9 steps) on 16 vCPUs.", "r²SCAN+D4 single point with band energies, 3 runs (10 atoms, 48 k-points): from 6 s (bands at 17 k-points) to 15 s (bands at 119 k-points) on 4 vCPUs, summing to 28 s.", "r²SCAN+D4 single point with band energies (10 atoms, 48 k-points, bands at 58 k-points): 4 s on 16 vCPUs (AMD EPYC).", "Together these used 8.2 vCPU-minutes."]}}